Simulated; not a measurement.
{"fragment": "MoOI4", "formula": "MoOI4", "face": "hexagonal MoSi₂(10-11)", "about": "Part of a network of reactions for the thermal atomic layer deposition of MoSi2 on itself. The slab was cut from the crystal at rev-vdW-DF2's lattice (a = 4.612, c = 6.600 Å), and is 6.8 Å thick, with its lowest 45% of atoms held and Si outermost. In rev-vdW-DF2 it had the lowest surface energy, by only 0.7%, of 24 endings of 6 low-index faces that aren't polar, each in its smallest cell, at chemical potentials midway between those of the film's equilibria with its two neighbouring solids. In rev-vdW-DF2's tests of this slab with Cl, CO and an adatom, a finer k-mesh than the energies' moved an energy of adsorption by up to 0.02 eV (1.5%), a wider cell (where the site was the same) by 0.02 eV (1.3%), and more held layers by 0.03 eV (2.0%), where the percentages are of those energies' mean size. The solid MoSi2 of a cycle's reactions is the usual form, against which this one's static energy is +0.028 eV an atom in rev-vdW-DF2. The film is taken to be this form of the crystal, though it may grow in another, or be amorphous.", "method": "Plane-wave PAW DFT. rev-vdW-DF2 made the structures and vibrations, from starts that learned potentials proposed, and r²SCAN+rVV10, optB88-vdW and RPBE are single points on those structures. optB88-vdW is close kin to rev-vdW-DF2, so their agreement shows little, and RPBE has no dispersion, so it binds large fragments too weakly. A star marks what is adsorbed. Each fragment is alone in its cell on a clean face, where a film that grows is crowded and rough. Energies are electronic, with no zero-point energy unless they say so. The slab is Mo18Si42, with its lowest 27 atoms held, in a cell of 1.07 nm² by 25 Å, with a dipole correction. Its k-mesh is 2×2 shifted for structures and 3×3 for energies, which are extrapolated from a Gaussian smearing of 0.2 eV. Each energy had a search for lower electronic states. rev-vdW-DF2's also tested for a magnet, and the other methods have spin only where it found one. Free molecules and solids were relaxed in rev-vdW-DF2 too, in cells and meshes of their own, and each method has one cutoff for them and the slab. Atoms count as bonded within 1.22 times the sum of their covalent radii plus 0.1 Å, and hollows of different stacking aren't told apart. Wavenumbers are with the slab held still, so by the reduced mass the stretch of a bond to one of its atoms is too low, by up to about half where that atom is much the lighter.", "search": "The learned potential PET-MAD relaxed 112 starts, which were made by docking it at random sites. It then tried 96 changes to the lowest. Another learned potential relaxed 144 more starts. DFT relaxed 4 of the proposed structures.", "known_errors": ["Against 9 binding energies of H, O and small molecules on Ru, Rh and Ir, derived from measurements, the mean absolute error was 0.33 eV (29% of the mean size) in rev-vdW-DF2, 0.49 (43%) in r²SCAN+rVV10, 0.33 (29%) in optB88-vdW and 0.29 (25%) in RPBE. In rev-vdW-DF2, all of them were too strong. RPBE's error is mostly that of NH₃ and two alkanes, which it binds too weakly or not at all. In rev-vdW-DF2, 7 differences between them of over 0.2 eV (0.61 on average) were 25% off, and 100% had the right sign. So rev-vdW-DF2 missed our pass mark (0.2 eV and 25%, with differences under 50% off and 85% right in sign). Trends between faces are barely tested. No measured case had a halogen, a precursor or a large ligand, or was on Mo or a compound.", "In all 26 whole reactions that were checked against tabulated enthalpies (of metal halides, carbonyls and RuO₄), all four methods put the way from the gaseous precursor to the film too far uphill, by a mean 1.6 to 1.9 eV a molecule (47% to 57% of the mean size). Their spread doesn't show this error, and how it's shared among the steps is unknown.", "A random 75 early fragments were searched again, about three times as hard and from another seed. In rev-vdW-DF2 that found a state over 0.1 eV lower (3% of a mean formation energy) in 6 of them, by at most 0.8 eV. The larger ones among them had had about 50 to 65 starts on PET-MAD, where later ones have 112."], "first_starts_that_became_something_else_on_PET-MAD": {"MoOI3* + I*": 30, "MoOI2* + 2 I*": 28, "MoOI* + 3 I*": 3, "MoI4* + O*": 2, "others": 3}, "adsorption_energy_eV": {"reaction": "MoOI4(g) → MoOI4*", "rev-vdW-DF2": -3.99, "r²SCAN+rVV10": -4.39, "optB88-vdW": -3.82, "RPBE": -1.82, "range": "2.57 eV, 73% of their mean size (0.57 eV without RPBE)", "signs": "agree"}, "formation_energy_eV": {"reaction": "Mo(solid) + 4 HI(g) + H2O(g) → MoOI4* + 3 H2(g)", "rev-vdW-DF2": -4.96, "r²SCAN+rVV10": -5.29, "optB88-vdW": -5.15, "RPBE": -2.72, "range": "2.57 eV, 57% of their mean size (0.33 eV without RPBE)", "signs": "agree"}, "desorption": {"about": "Whole, by detailed balance with an ideal gas, assuming that every collision sticks with no barrier, on 15 sites a nm². It may react sooner. The adsorbate's atoms vibrate harmonically on a rigid slab, with imaginary modes and those under 50 cm⁻¹ raised to that, which understates the entropy of what is loosely bound.", "°C": [200, 300, 400], "rev-vdW-DF2_zero_point_change_on_adsorbing_eV": 0.02, "free_energy_of_adsorption_at_10_Pa_eV": {"rev-vdW-DF2": [-2.47, -2.17, -1.87], "r²SCAN+rVV10": [-2.87, -2.57, -2.27], "optB88-vdW": [-2.3, -2.0, -1.7], "RPBE": [-0.3, 0.0, 0.3]}, "log10_rate_constant_per_s": {"rev-vdW-DF2": [-22.8, -15.6, -10.5], "r²SCAN+rVV10": [-27.1, -19.1, -13.5], "optB88-vdW": [-21.0, -14.1, -9.3], "RPBE": [0.3, 3.5, 5.7], "range": [27.4, 22.6, 19.2], "range_without_RPBE": [6.1, 5.0, 4.2]}}, "in_rev-vdW-DF2": {"bonded": "Mo to 1 Mo and 3 Si; I to 1 Si (×2); I to 1 Mo and 1 Si; O to 2 Si", "bonds_to_the_slab_Å": {"Mo1–Si(s)": [2.52, 2.55, 2.67], "Mo1–Mo(s)": [3.16], "I2–Si(s)": [2.71], "I4–Si(s)": [2.68], "I5–Mo(s)": [2.91], "I5–Si(s)": [3.1], "O6–Si(s)": [1.74, 1.83]}, "own_bonds_Å": {"Mo1–I2": 2.95, "Mo1–I3": 2.81, "Mo1–I4": 2.9, "Mo1–I5": 2.79, "Mo1–O6": 2.31}, "bader_charge_e": -1.85, "bader_charges_e": {"Mo1": 0.82, "I2": -0.28, "I3": -0.37, "I4": -0.24, "I5": -0.24, "O6": -1.55}, "work_function_eV": {"clean": 5.07, "with_it": 5.3}, "d_band_centre_of_the_bonded_atoms_when_clean_eV": -0.1, "largest_move_of_a_slab_atom_Å": 0.16, "wavenumbers_cm-1": "34 40 42 50 60 69 80 88 99 104 110 116 189 208 228 302 398 534", "poses_and_their_eV_above_it_on_the_structures_mesh": [["Mo to 1 Mo and 3 Si; I to 1 Si (×2); I to 1 Mo and 1 Si; O to 2 Si", 0.0], ["Mo to 1 Mo and 3 Si; I to 1 Mo and 1 Si; I to 1 Si (×2); O to 2 Si", 0.06], ["Mo to 2 Mo and 2 Si; I to 1 Si (×2); I to 1 Mo and 1 Si; O to 1 Mo and 1 Si", 0.25]], "structure_Å": "Mo1 0.00 0.00 1.29; I2 -2.18 -1.63 2.42; I3 0.41 0.63 4.00; I4 -1.92 2.11 1.84; I5 2.24 -1.61 1.74; O6 1.51 1.73 1.04; Mo(s) 1.86 -0.98 -1.08; Si(s) -0.07 0.74 -1.15; Si(s) -2.04 -0.57 -0.06; Si(s) -0.19 -2.30 -0.07; Si(s) -3.17 1.86 -0.52; Si(s) 1.01 2.94 -0.11; Si(s) 2.91 1.16 -0.01"}, "run_times": ["a search for a fragment's poses with the learned potential PET-MAD (66 atoms): 458 s on 16 vCPUs (AMD EPYC).", "relaxations with a learned potential, and not DFT (66 atoms): 26 s on one shared H100.", "rev-vdW-DF2 relaxation of a slab, 5 runs (60 to 66 atoms): 35 to 255 s each on 16 vCPUs (AMD EPYC, Intel Xeon).", "rev-vdW-DF2 single point on a slab, with a search for lower electronic states, 3 runs (60 to 66 atoms): 21 to 858 s each on 16 vCPUs (AMD EPYC, Intel Xeon).", "r²SCAN+rVV10 single point on a slab, with a search for lower electronic states, 2 runs (60 to 66 atoms): 94 to 126 s each on 16 vCPUs (AMD EPYC, Intel Xeon).", "optB88-vdW single point on a slab, with a search for lower electronic states, 2 runs (60 to 66 atoms): 38 to 75 s each on 16 vCPUs (Intel Xeon).", "RPBE single point on a slab, with a search for lower electronic states, 2 runs (60 to 66 atoms): 33 to 39 s each on 16 vCPUs (Intel Xeon).", "rev-vdW-DF2 force constants of an adsorbate by finite differences in the DFT code (66 atoms): 366 s on 16 vCPUs (AMD EPYC)."]}